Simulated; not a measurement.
{"formula": "HfSb", "space_group": "P6_3/mmc", "property": "Mössbauer parameters", "of": {"nucleus": "121Sb"}, "method": {"name": "r²SCAN", "program": "dft", "known_error": "In our tests its isomer shifts missed 16 measured ones by 0.5 mm/s on average, and its quadrupole couplings missed 83 measured ones of various elements, three of them Sb's, by 10% in the median."}, "notes": ["The parameters are for atoms at rest. Velocities are for the γ ray of 37.13 keV. The coupling is eQVzz, for the ground level's tabulated quadrupole moment Q of −543 mb (Stone, IAEA, INDC(NDS)-0833, 2021).", "The isomer shift is against InSb, from the density at the nucleus by a straight line that is fitted to the measured shifts of 16 sites. In our tests that line put InSb itself at +0.47 mm/s, and not at zero. How well it ranks similar crystals hasn't been tested.", "Spin–orbit coupling is left out, which can move the gradients at and beside Hf and Sb. In our tests it moved some heavy elements' by next to nothing, and Bi's in Bi₂Se₃ by over half."], "structure": {"cell": {"a": 4.193, "c": 6.524}, "sites": [["Hf", "2a", 0, 0, 0], ["Sb", "2c", "1/3", "2/3", 0.25]], "relaxed_in": "r²SCAN", "starting_structure": "a calculated one from the Alexandria database"}, "values": {"sites": {"Sb": {"isomer_shift_mm_per_s": 1.92, "quadrupole_coupling_mm_per_s": -0.85, "Vzz_1e21_V_per_m2": 1.95, "asymmetry": 0, "Vzz_axis": "along c"}}}, "ground_state": {"method": "r²SCAN", "program": "dft", "energy_above_hull_meV_per_atom": 31, "magnetic_order": "none"}, "notes_on_the_results": {"notes": ["By Löwdin's projections, Sb's valence shell holds 1.50 s and 3.78 p electrons, of which the p orbital along the axis of Vzz holds 1.27 electrons, and the two across it 1.26 each on average. These counts move charge from anions to cations, so they compare only between sites with like neighbours, and to about 0.03 electron. In our tests an imbalance of under 0.2 electron followed the gradient poorly. In a few test crystals an s electron was worth about −19 mm/s of shift, and a p electron +1.", "The remaining notes are on the crystal's structure and ground state.", "The crystal lies 31 meV per atom above another structure of this formula, one from the Materials Project in space group Cmcm."]}, "run_times": {"this_property": ["r²SCAN single point with electric field gradients (4 atoms, 12,393 k-points): 10 s on 16 vCPUs (AMD EPYC).", "r²SCAN single point with electric field gradients (4 atoms, 5,200 k-points): 44 s on 4 vCPUs (Intel Xeon).", "r²SCAN single point (4 atoms, 2,560 k-points): 33 s on 4 vCPUs (Intel Xeon).", "Together these used 7.8 vCPU-minutes."]}}